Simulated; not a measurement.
{"formula": "NaTlSbBr6", "space_group": "P312", "property": "relaxed structure and formation energy", "method": {"name": "r²SCAN+rVV10", "program": "our DFT code"}, "notes": ["A learned potential took the relaxation's first steps, and DFT finished it. No distortion of lower symmetry was looked for, except any that an order of spins or orbitals brings, so the crystal may be unstable against one.", "The values with spin–orbit coupling rest on a further run, with no atom moved. All the others leave it out. In our tests on six compounds, our DFT code and VASP differed by 0.01 eV per atom on average in the coupling's effect on the formation energy.", "The hull is built from a list of measured and predicted phases of these elements, in the same method. Most of those were relaxed by a learned potential and then loosely by DFT, which in a few left the potential's cell as it was.", "Without spin–orbit coupling, which lowers free atoms of Tl, Pb, Bi and Po, the cohesive energy is too high.", "The states at the Fermi level are averaged over about 0.1 eV.", "The formation energy is relative to bcc Na, hcp Tl, rhombohedral Sb and solid Br₂.", "Our list of phases has no other structure of this formula, so none was compared."], "caution": "Some of these results are doubtful; see the notes after them.", "structure": {"cell": {"a": 7.23, "c": 6.704}, "sites": [["Na", "1a", 0, 0, 0], ["Tl", "1d", "1/3", "2/3", 0.5], ["Sb", "1e", "2/3", "1/3", 0], ["Br", "6l", 0.3559, 0.0335, 0.7642]], "relaxed_in": "r²SCAN+rVV10", "before_relaxation": {"source": "a calculated one from the Alexandria database", "space_group": "P312", "cell": {"a": 7.433, "c": 7.004}, "sites": [["Na", "1a", 0, 0, 0], ["Tl", "1d", "1/3", "2/3", 0.5], ["Sb", "1e", "2/3", "1/3", 0], ["Br", "6l", 0.3615, 0.0395, 0.7738]]}}, "values": {"formation_energy_eV_per_atom": -0.878, "energy_above_hull_meV_per_atom": 58, "cohesive_energy_eV_per_atom": 2.56, "band_gap_eV": 0.0, "states_at_fermi_level_per_eV_per_atom": 0.5, "unenhanced_sommerfeld_coefficient_mJ_per_K2_per_mol_of_atoms": 1.17, "density_g_per_cm3": 4.53, "volume_Å3_per_atom": 33.72, "magnetic_order": "none", "formation_energy_with_spin_orbit_eV_per_atom": -0.858, "band_gap_with_spin_orbit_eV": 0.0, "states_at_fermi_level_with_spin_orbit_per_eV_per_atom": 0.5, "dimensions_of_bonding": 3, "is_polar": false, "nearest_neighbours_Å": {"Sb–Br": 2.72, "Na–Br": 2.92, "Tl–Br": 3.12}, "neighbours": {"Na": "6 Br at 2.92 Å [NaBr₆ octahedron, angles 81 to 94°]", "Tl": "6 Br at 3.12 Å [TlBr₆ octahedron, angles 85 to 93°]", "Sb": "6 Br at 2.72 Å [SbBr₆ octahedron]", "Br": "1 Sb at 2.72 Å, 1 Na at 2.92 Å and 1 Tl at 3.12 Å"}, "lowest_mixture_of_other_formulas": [{"formula": "Tl2SbBr6", "space_group": "P2_1/c", "share_of_atoms": 0.333, "formation_energy_eV_per_atom": -0.757, "structure_is_from": "Alexandria"}, {"formula": "SbBr3", "space_group": "P2_1/c", "share_of_atoms": 0.296, "formation_energy_eV_per_atom": -0.669, "structure_is_from": "our own calculations"}, {"formula": "NaBr", "space_group": "Fm-3m", "share_of_atoms": 0.222, "formation_energy_eV_per_atom": -1.8, "structure_is_from": "the Materials Project"}, {"formula": "TlBr3", "space_group": "C2/m", "share_of_atoms": 0.148, "formation_energy_eV_per_atom": -0.577, "structure_is_by_analogy": true}], "energy_above_that_mixture_meV_per_atom": 58}, "notes_on_the_results": {"notes": ["Through its 6 Br, Na shares edges with 3 Sb, and corners with 6 Tl. Through its 6 Br, Tl shares corners with 6 Na and 6 Sb. Through its 6 Br, Sb shares edges with 3 Na, and corners with 6 Tl.", "The SbBr₃ in the mixture lies 6 meV per atom below a measured form, which is in space group Pnma (COD 1534382).", "No moments survive from a start with parallel spins.", "In our runs, under 1% of the halogen-rich crystals that began from a measured structure were metals without moments. So the real crystal may distort, split its valences or take moments, and have a gap, though HSE06 seldom opened one in such a metal's own structure."], "on_the_method": {"known_error": "On compounds with a large volume per atom in our tests, it missed measured formation enthalpies by 0.06 eV per atom and volumes by 1.7% on average. Its competing phases and elements may have used any of our builds. Put on one zero, their energies agreed within 0.13 meV per atom in nine of ten, but about one magnetic run in fifty ended in another state."}}, "run_times": {"relaxation_and_ground_state": ["The learned potential PET-MAD, first guess at the structure, which DFT may not use (9 atoms): 13 s on 4 vCPUs (AMD EPYC).", "Our DFT code, r²SCAN+rVV10 single point, 3 runs (9 atoms): from 10 s (80 k-points, spin-polarised, light settings) to 38 s (4×4×4 k-mesh, spin-polarised) on 4 vCPUs (Intel Xeon), summing to 59 s.", "Our DFT code, r²SCAN+rVV10 relaxation, 4 runs (9 atoms): from 4 s (150 k-points, 2 steps) to 65 s (150 k-points, spin-polarised, 9 steps) on 16 vCPUs, summing to 2.0 min.", "Our DFT code, r²SCAN+rVV10 single point with band energies (9 atoms, 150 k-points, bands at 114 k-points): 30 s on 16 vCPUs (Intel Xeon).", "Our DFT code, r²SCAN+rVV10 single point with density of states (9 atoms, 80 k-points, 640-point k-mesh for the density of states): 12 s on 16 vCPUs (Intel Xeon).", "Our DFT code, r²SCAN+rVV10+SOC single point with density of states (9 atoms, 80 k-points, 640-point k-mesh for the density of states): 36 s on 16 vCPUs (Intel Xeon).", "Together these used 58 vCPU-minutes."]}}